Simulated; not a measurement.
{"formula": "CaSnO3", "space_group": "P2_1/c", "property": "effective masses", "method": {"name": "r²SCAN without spin–orbit coupling or phonons, as the bare bands' conductivity masses, averaged over each edge's carriers at 300 K", "program": "The DFT code and BoltzTraP2 26.3.1", "known_error": "We have no test on bands as narrow as its holes', whose masses depend strongly on the functional, and whose real carriers often hop as small polarons, while in our tests the electrons' masses of 12 semiconductors were 8% off HSE06's."}, "notes": ["A carrier's mass is the harmonic mean over directions.", "The distance to the next band is the least at one k-point, among the states within 0.1 eV of the edge.", "Coordinates of k are in the reciprocal axes of the conventional cell.", "The remaining notes are on the crystal's structure and ground state.", "The gap in r²SCAN is typically 20 to 30% too narrow, by our tests."], "structure": {"cell": {"a": 6.433, "b": 5.499, "c": 7.324, "beta": 95.78}, "sites": [["Ca", "4e", 0.1122, 0.2317, 0.1638], ["Sn", "4e", 0.406, 0.7376, 0.0757], ["O", "4e", 0.1118, 0.68, 0.6114], ["O", "4e", 0.3054, 0.0868, 0.4498], ["O", "4e", 0.4322, 0.5606, 0.3319]], "relaxed_in": "r²SCAN", "starting_structure": "a calculated one from the Alexandria database"}, "values": {"electron_mass_mₑ": 0.39, "electron_masses_by_direction_mₑ": {"along b": 0.34, "at 14° from [101]": 0.39, "at 21° from [10−1]": 0.43}, "electron_density_of_states_mass_mₑ": 0.38, "effective_density_of_conduction_states_at_300_K_per_cm3": 5.9e+18, "conduction_bottom_at": "Γ", "distance_to_the_next_conduction_band_eV": 2.58, "hole_mass_mₑ": 4.9, "hole_masses_by_direction_mₑ": {"at 18° from the normal to the bc plane": 2.8, "along b": 6.4, "at 18° from c": 11}, "hole_density_of_states_mass_mₑ": 10, "effective_density_of_valence_states_at_300_K_per_cm3": 8.2e+20, "valence_top_at": "zone-boundary point k = (0.5, 0.5, −0.5)", "distance_to_the_next_valence_band_eV": 0.0}, "ground_state": {"method": "r²SCAN", "program": "dft", "energy_above_hull_meV_per_atom": 52, "magnetic_order": "none"}, "notes_on_the_results": {"notes": ["Two bands meet at the valence top, to within 5 meV.", "The remaining notes are on the crystal's structure and ground state.", "The crystal lies 52 meV per atom above another structure of this formula, a measured one (COD 9015404) in space group Pnma."]}, "run_times": {"this_property": ["r²SCAN single point with band energies, 6 runs (20 atoms, 36 k-points): from 9 s (bands at 63 k-points) to 24 s (bands at 320 k-points) on 16 vCPUs (AMD EPYC), summing to 95 s.", "BoltzTraP2, band interpolation and Boltzmann transport (20 atoms, 9 bands, 665 irreducible k-points): 35 s on 4 vCPUs (AMD EPYC).", "Together these used 28 vCPU-minutes."]}}